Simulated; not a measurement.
{"formula": "Re2O5(SO4)2", "space_group": "Pba2", "property": "second-order optical susceptibility", "method": {"name": "r²SCAN perturbation theory to third order, for the electrons at low frequency with the ions held, on the structure from r²SCAN+rVV10", "program": "The DFT code, with our own scripts for the figures over directions", "known_error": "In our tests on 17 crystals with gaps over 1.5 eV in r²SCAN, a main entry was typically 15% from the one measured with infrared light and at worst 3 times it, in NaNO₂, and small entries were far rougher."}, "notes": ["The response has local fields but no excitons, and keeps r²SCAN's own gap, which is about 2.9 eV on its k-mesh, though a mesh can miss the band edges.", "d is half of χ⁽²⁾, in Voigt's notation with x, y and z along a, b and c. Symmetry, and Kleinman's at low frequency, gives the entries that aren't listed, and all change sign in the inverted crystal.", "A powder's d is Kurtz and Perry's root mean square over orientations, which ignores phase matching. The largest d is a size, without its sign.", "Miller's ratio is the powder's d over the cube of the mean linear susceptibility.", "The values leave out spin–orbit coupling.", "The remaining notes are on the crystal's structure and ground state.", "The gap in r²SCAN+rVV10 is typically 20 to 30% too narrow, by our tests.", "With spin–orbit coupling a gap in r²SCAN+rVV10 is usually too narrow, so it needn't be nearer the real one than the gap without."], "structure": {"cell": {"a": 8.336, "b": 9.63, "c": 5.871}, "sites": [["Re", "4c", 0.1794, 0.1073, 0], ["S", "4c", 0.1358, 0.8244, 0.3337], ["O", "2a", 0, 0, 0.9217], ["O", "4c", 0.0375, 0.1463, 0.3068], ["O", "4c", 0.1101, 0.258, 0.8959], ["O", "4c", 0.159, 0.6868, 0.1973], ["O", "4c", 0.1808, 0.8062, 0.5639], ["O", "4c", 0.1929, 0.5506, 0.7995], ["O", "4c", 0.2328, 0.9294, 0.2096]], "relaxed_in": "r²SCAN+rVV10", "starting_structure": "a measured one from the Crystallography Open Database"}, "values": {"powder_d_pm_per_V": 7.11, "largest_d_with_pump_and_harmonic_polarised_alike_pm_per_V": 9.58, "light_polarised_for_that_d": "at θ = 56° from z and φ = 90° from x", "d_pm_per_V": {"d32": 8.45, "d31": 6.13, "d33": -0.99}, "refractive_indices_for_light_polarised": {"along a": 1.81, "along b": 1.874, "along c": 1.685}, "miller_ratio_pm_per_V": 0.66}, "ground_state": {"method": "r²SCAN+rVV10", "program": "dft", "energy_above_hull_meV_per_atom": 0, "magnetic_order": "none"}, "run_times": {"this_property": ["r²SCAN DFPT Raman tensors and χ⁽²⁾ with their ground state (34 atoms, 36 k-points, further k-points of its own for the field's response): 3.7 min on 16 vCPUs (Intel Xeon)."]}}